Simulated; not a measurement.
{"formula": "ZnIn2O4", "space_group": "Fd-3m", "property": "point defect", "of": {"defect": "Cl on O's site"}, "method": {"name": "r²SCAN supercell at one k-point, searched from several starting structures in PBEsol, relaxed in VASP, given its energies by single points in our DFT code, corrected for its size, and set against HSE06's band edges", "program": "VASP 6.6.1 for the supercells' structures, with our DFT code for their energies, our DFT code for the band edges and the permittivity, and pydefect 0.10.1 for the correction", "known_error": "Twenty donors' levels were 0.15 eV from measured ones on average, but the seven deeper than 0.1 eV were 0.4 off and the worst 1.4; formation energies were 0.5 eV off for Schottky and Frenkel pairs, nearly all in halides, and a like calculation of neutral oxygen vacancies was 0.8 eV off. All those tests but the oxygen vacancies' had VASP's energies for the supercells, and not our DFT code's. The cells weren't relaxed again in our DFT code, which would usually change the energies only slightly."}, "notes": ["Charges from +1 to −1 were calculated, in a supercell of 84 atoms whose images lie 10.9 Å apart. There, at one mean-value k-point, away from Γ, VASP relaxed ten defect structures with PBEsol, and then, with r²SCAN, the best at each charge that the defect held. A relaxation stops, often at its first step in the second functional, once it is predicted to gain under 4 meV more in the first or 8 meV in the second, and that gain is counted. One that runs out of steps may have up to 50 meV left. The size correction (after Kumagai and Oba) uses a static permittivity of 10.5.", "The remaining notes are on the crystal's structure and ground state.", "The gap of an oxide of Zn, Cd, In or tetravalent Sn in r²SCAN is often half the real one."], "caution": "Some of these results are doubtful; see the notes after them.", "values": {"host_band_gap_eV": 2.95, "stable_charges": [1, 0], "further_charges_may_be_stable": true, "transition_levels": [{"charges": "+1/0", "above_valence_band_eV": 2.92, "below_conduction_band_eV": 0.03, "kind": "shallow donor"}], "formation_energy_with_fermi_level_at_valence_band_top_eV": {"+1": -2.01, "0": 0.92}, "formation_energy_with_fermi_level_in_mid_gap_eV": -0.53, "growth_for_these_energies": {"favours_the_defect": "most", "chemical_potentials_from_elements_at_0_K_eV": {"Cl": -1.97, "O": -3.07}, "in_equilibrium_with": ["the phases into which the crystal would decompose, in its place", "solid In₂O₃ from the Materials Project", "solid ZnO from the Materials Project", "solid ZnCl₂ from the Materials Project", "solid InO from Alexandria"]}}, "structure": {"origin_choice": 2, "cell": {"a": 8.925}, "sites": [["Zn", "8a", 0.125, 0.125, 0.125], ["In", "16d", 0.5, 0.5, 0.5], ["O", "32e", 0.256, 0.256, 0.256]], "relaxed_in": "r²SCAN", "starting_structure": "a calculated one from the Materials Project"}, "ground_state": {"method": "r²SCAN", "program": "our DFT code", "energy_above_hull_meV_per_atom": 33, "magnetic_order": "none"}, "notes_on_the_results": {"notes": ["Aligned by the mean electrostatic potential, HSE06's valence-band top lies 0.77 eV below r²SCAN's, and its conduction-band bottom 0.25 eV above r²SCAN's, whose gap is 1.93 eV with the supercell's settings. Unless it is said below, a deep level stays put while those edges move, so its depth changes by that edge's shift.", "The formation energies and levels are from single points in our DFT code with r²SCAN, at the same k-point, on the structures that VASP relaxed: the perfect cell's and the defect's at a charge of +1. The elements' energies are our DFT code's too, as the chemical potentials are. The structures, the spins, the orbitals that decide which states count and the band masses are VASP's. So are r²SCAN's own gap and band edges above.", "The level (+1/0) is shallow: no deeper state of its electron was found by a search that began in PBEsol, and a hydrogen-like model with a calculated band mass of 0.22 free-electron masses binds it by roughly 0.027 eV.", "At a charge of +1, it has 1 Zn at 2.38 Å and 3 In at 2.59 Å, where O had 1 Zn at 2.02 Å and 3 In at 2.18 Å, and lies 0.4 Å off the site, and one Zn atom has moved 0.7 Å away from the defect's site.", "These energies put the crystal 33 meV per atom above its competing phases of other formulas, so it is taken as level with them, which narrows the chemical potentials' range or fixes them.", "At a charge of −1 the extra electrons spread widely from each of the search's usual starting structures that settled in PBEsol, whose conduction band lies too low. So four distorted starting structures were relaxed again at a k-point where that band lies 1.06 eV higher. None gave a settled structure with those electrons localised in the gap. A DX centre isn't ruled out.", "Cl₂ and O₂ are taken as no richer than at 1000 K and 1 bar, and all else is at 0 K. With the Fermi level less than 2.01 eV above the valence-band top its energy is below zero, so it would form until it had pushed the Fermi level back. The supercell's shape and volume were held, and the strain around this Cl reaches its images, so the formation energies may be too high or too low.", "Only the nearest neighbours are listed, so longer bonds may be left out. HSE06 often makes so wide a gap too narrow, by a few tenths of an eV or, in the widest, by over 2 eV, so levels may lie further from one edge or both than is given, and one just inside the true gap may be missed. The edges' error also passes into the formation energies of charged states, and of those with a shallow or localised carrier.", "The remaining notes are on the crystal's structure and ground state.", "Learned potentials relaxed some other structures of this formula and put them higher, and DFT didn't calculate them, so one may still be lower."]}, "run_times": {"this_property": ["Our DFT code, r²SCAN single point, 3 runs: from 4 s (14 atoms, 4×4×4 k-mesh) to 33 s (84 atoms, 1 k-point, charged cell) on 4 vCPUs (Intel Xeon), summing to 60 s.", "Our DFT code, HSE06 single point (14 atoms, 4×4×4 k-mesh): 18 s on 16 vCPUs (Intel Xeon).", "Our DFT code, r²SCAN single point with band energies (14 atoms, 5×5×5 k-mesh, bands at 4 k-points): 6 s on 4 vCPUs (Intel Xeon 6975P-C).", "Our DFT code, r²SCAN DFPT Γ-point phonons, permittivity and Born charges with their ground state (14 atoms, 5×5×5 k-mesh, further k-points of its own for the field's response): 2.7 min on 4 vCPUs (AMD EPYC).", "pydefect, finite-size charge corrections, 9 runs: 2 to 3 s each on 4 vCPUs (AMD EPYC), summing to 19 s.", "Its runs, timed or not, include those on the perfect crystal, and any on an element, but not those behind its hull of competing phases."]}}